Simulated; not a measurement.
{"formula": "K3AsS3", "space_group": "P2_13", "property": "Bader charges", "method": {"name": "r²SCAN+rVV10, with Bader's analysis of the density", "program": "our DFT code", "known_error": "In our tests on over 100 crystals, our DFT code's and VASP's mean charges of an element differed by 0.01 e in the median, and by about 0.3 e at most, in perchlorates, where our DFT code's match a calculation with all the electrons."}, "notes": ["A Bader charge is not an oxidation state: in a salt it's usually smaller, and in an alloy it also counts how the atoms share the space.", "Our own script averages the atoms' charges, and gives any maximum of the density on a bond between two like atoms of a non-metal or metalloid to those atoms.", "The remaining notes are on the crystal's structure and ground state.", "The gap in r²SCAN+rVV10 is typically 20 to 30% too narrow, by our tests."], "structure": {"cell": {"a": 9.294}, "sites": [["K", "4a", 0.0742, 0.0742, 0.0742], ["K", "4a", 0.3116, 0.3116, 0.3116], ["K", "4a", 0.8148, 0.8148, 0.8148], ["As", "4a", 0.5248, 0.5248, 0.5248], ["S", "12b", 0.0064, 0.2073, 0.4029]], "relaxed_in": "r²SCAN+rVV10", "starting_structure": "a calculated one from the Materials Project"}, "values": {"mean_charges_e": {"K": 0.81, "As": 0.74, "S": -1.06}, "mean_basin_volumes_Å3": {"K": 21.7, "As": 25.6, "S": 36.7}}, "ground_state": {"method": "r²SCAN+rVV10", "program": "our DFT code", "energy_above_hull_meV_per_atom": 0, "magnetic_order": "none"}, "run_times": {"this_property": ["Our DFT code, r²SCAN+rVV10 single point with Bader charges (28 atoms, 54 k-points): 21 s on 16 vCPUs (AMD EPYC)."]}}